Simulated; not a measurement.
{"formula": "AlNbO4", "space_group": "C2/m", "property": "point defect", "of": {"defect": "O vacancy", "site": ["O", "4i", 0.3651, 0, 0.8056]}, "method": {"name": "HSE06 supercell at one k-point, with the atoms held where r²SCAN left them after a search in PBEsol, and corrected for its size", "program": "VASP 6.6.1, with our DFT code for the band gap and the permittivities, and pydefect 0.10.1 for the correction", "known_error": "Seven anion vacancies' levels were 0.5 eV from measured ones on average."}, "notes": ["The remaining notes are on the crystal's structure and ground state.", "A crystal with this formula and space group has been made, but this one began from another, predicted structure, and needn't have the same arrangement of atoms.", "In a wide-gap oxide of Ti, V, Nb, Ta, Mo or W, the gap in r²SCAN is typically 0 to 15% below the measured edge of absorption, by our tests."], "caution": "Some of these results are doubtful; see the notes after them.", "values": {"stable_charges": null, "transition_levels": null}, "structure": {"cell": {"a": 11.828, "b": 3.769, "c": 6.611, "beta": 105.91}, "sites": [["Al", "4i", 0.0994, 0, 0.1814], ["Nb", "4i", 0.1905, 0, 0.7521], ["O", "4i", 0.0624, 0, 0.8778], ["O", "4i", 0.1291, 0, 0.4748], ["O", "4i", 0.2659, 0, 0.1721], ["O", "4i", 0.3651, 0, 0.8056]], "relaxed_in": "r²SCAN", "starting_structure": "a calculated one from the Materials Project"}, "ground_state": {"method": "r²SCAN", "program": "our DFT code", "energy_above_hull_meV_per_atom": 51, "magnetic_order": "none"}, "notes_on_the_results": {"notes": ["Charges from +2 to −2 were calculated, in a supercell of 96 atoms whose images lie 10.0 Å apart. There, at one mean-value k-point, away from Γ, VASP relaxed twelve defect structures with PBEsol, and then, with r²SCAN, the best at each charge that the defect held. A relaxation stops, often at its first step in the second functional, once it is predicted to gain under 4 meV more in the first or 8 meV in the second, and that gain is counted. One that runs out of steps may have up to 50 meV left. The size correction (after Kumagai and Oba) uses a static permittivity of 8.0 to 14.4 by axis. Of three sites it is on the one that is lowest at a charge of +2, by 1.38 and 1.45 eV in PBEsol. Its other charges were started only there, and on another site its levels may differ. Of the four sites that O has, only three were calculated.", "VASP then ran HSE06 on three of the defect's structures and on the perfect cell, with the atoms held. Those are the states that were stable in r²SCAN or might become so, and the hybrid hasn't tested any other charge. The valence-band top is the perfect cell's highest level, moved by r²SCAN's step from its k-point to the true top, and the gap of 4.7 eV is HSE06's by our DFT code.", "Its levels in HSE06 aren't settled, since not every run finished soundly.", "Counting from the valence-band top, the study from r²SCAN's energies, in the same gap, has (+2/+1) at 3.25 eV; (+1/0) at 4.40 eV.", "These further numbers aren't settled. By HSE06's own states, at +2 and +1, (+2/+1) lies 1.46 eV below the conduction-band bottom.", "The remaining notes are on the crystal's structure and ground state.", "The crystal lies 51 meV per atom above another structure of this formula, one from the Materials Project in space group C2/m too but with its atoms arranged differently."]}, "run_times": {"this_property": ["Our DFT code, r²SCAN single point (12 atoms, 72 k-points): 9 s on 4 vCPUs (AMD EPYC).", "Our DFT code, HSE06 single point with band energies (12 atoms, 36 k-points, bands at 4 k-points): 29 s on 16 vCPUs (AMD EPYC).", "Our DFT code, r²SCAN single point with band energies (12 atoms, 128 k-points, bands at 4 k-points): 12 s on 4 vCPUs (AMD EPYC).", "Our DFT code, r²SCAN DFPT Γ-point phonons, permittivity and Born charges with their ground state (12 atoms, 72 k-points, further k-points of its own for the field's response): 18 s on 16 vCPUs (AMD EPYC).", "pydefect, finite-size charge corrections, 13 runs: 2 to 3 s each on 4 vCPUs, summing to 31 s.", "Its runs, timed or not, include those on the perfect crystal, and the semilocal search for the defect's structures."]}}